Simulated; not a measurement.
{"formula": "Ti3TaZn", "space_group": "C2/m", "property": "orbital make-up of the electronic states", "method": {"name": "r²SCAN, with Löwdin's projections of the states", "program": "our DFT code", "known_error": "In our tests on 61 crystals, our DFT code and VASP agreed within 0.05 eV on a centre and 1 point on a share nine times in ten, but another choice of orbitals often changes a share by 10 to 60% of itself, and typically moves a centre by 0.1 eV, or by 0.3 for an early metal's d and 0.7 for a metal's p."}, "notes": ["Our DFT code projects the states on free atoms' orbitals, made orthogonal by Löwdin's method, and our own script averages over energy, so counts and shares are approximate.", "A shell's centre is the mean energy of the middle 80% of its filled states, over all its element's atoms, and its marks are the means around their 10% and 90% points. Its count includes its share of the bonds, so a formally empty shell has one too.", "In our tests against measurement (in arXiv:1505.05245 and arXiv:2007.11150), r²SCAN put the d states of Zn and Cd 1.6 to 3.2 eV too high.", "Energies are from the Fermi level, and states are counted down to −17 eV. A shell may have gaps between its marks, so its centre is a mean and needn't be a level. Weight in a distant band can pull a mark far out, and the centre too.", "Densities of states are of both spins, and are converged to about 5%, except beside narrow peaks and in dips. Those at the Fermi level are averaged over about 0.1 eV, so beside a steep edge they take in its tail.", "The rest of the states lies in shells that aren't named, such as most elements' outer s, or in no orbital, as between the atoms. Most metals' empty p shells aren't projected on, so their neighbours' counts and shares take in part of that weight.", "These states are calculated without spin–orbit coupling, which would split Ta 5d.", "The remaining notes are on the crystal's structure and ground state.", "r²SCAN can give a metal moments that are too large, or that the real one lacks, and can choose the wrong order."], "values": {"filled_shells": {"Ti 3d": {"electrons_per_atom": 3.0, "centre_eV": -1.19, "lower_mark_eV": -3.1, "upper_mark_eV": -0.3}, "Ta 5d": {"electrons_per_atom": 4.2, "centre_eV": -1.53, "lower_mark_eV": -3.0, "upper_mark_eV": -0.4}, "Zn 3d": {"electrons_per_atom": 9.9, "centre_eV": -7.16, "lower_mark_eV": -7.4, "upper_mark_eV": -6.9}}, "states_at_the_fermi_level_per_eV_per_atom": 0.87, "mean_states_per_eV_per_atom_in_ranges_from_the_fermi_level": {"−1.5 to 0 eV": 1.26, "−0.3 to 0 eV": 1.06, "0 to 0.3 eV": 0.88, "0 to 1.5 eV": 0.87}, "shares_at_the_fermi_level_percent": {"Ti 3d": 63, "Ta 5d": 18, "the rest": 18}, "states_at_the_fermi_level_per_eV_per_atom_of_its_element": {"Ti 3d": 0.91, "Ta 5d": 0.78, "Zn 3d": 0.015}}, "structure": {"cell": {"a": 9.922, "b": 4.636, "c": 7.702, "beta": 107.99}, "sites": [["Ti", "4i", 0.048, 0, 0.3468], ["Ti", "4i", 0.2518, 0, 0.758], ["Ti", "4i", 0.4328, 0, 0.1428], ["Ta", "4i", 0.3509, 0, 0.4531], ["Zn", "4i", 0.1358, 0, 0.0507]], "relaxed_in": "r²SCAN", "starting_structure": "a calculated one from the Alexandria database"}, "ground_state": {"method": "r²SCAN", "program": "our DFT code", "energy_above_hull_meV_per_atom": 67, "magnetic_order": "antiferromagnetic"}, "notes_on_the_results": {"notes": ["Within 1.5 eV of the Fermi level the density of states, per eV and atom and averaged over about 0.1 eV, is highest (1.69) at −0.70 eV. It stays above half of that from −1.28 to +0.33 eV. Within 1.5 eV of the Fermi level it is lowest (0.68) at −1.40 eV."]}, "run_times": {"this_property": ["Our DFT code, r²SCAN single point with density of states (20 atoms, 9×9×9 k-mesh, 16×16×16 k-mesh for the density of states, spin-polarised): 6.8 min on 16 vCPUs (AMD EPYC)."]}}